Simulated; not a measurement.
{"formula": "MgAl2TeS6", "space_group": "C2/c", "property": "refractive index and optical absorption", "method": {"name": "r²SCAN by independent particles, moved to HSE06's gap, without excitons, local fields, phonons or spin–orbit coupling", "program": "dft", "known_error": "In our tests on 54 crystals with direct gaps over 1.2 eV, it missed the refractive index measured below the gap by 3% on average, while Abbe numbers were about a quarter too high, and absorption near the edge was often only half the measured."}, "notes": ["Local fields, which are strong in a molecule or a molecular ion, would lower the index most along its bonds, and can halve the birefringence. If p, d or f levels of Te form a band edge, spin–orbit coupling mixes them, which can brighten a weak or forbidden transition, though not one that parity forbids.", "The onsets share the error of HSE06's gap. In our tests on 150 semiconductors to which it gave 1 to 4 eV, HSE06 missed the measured gap by 0.3 eV on average, and was up to about 1 eV too narrow in ionic ones.", "Coordinates of k are in the reciprocal axes of the conventional cell.", "The remaining notes are on the crystal's structure and ground state.", "The gap in r²SCAN is typically 20 to 30% too narrow, by our tests."], "caution": "Some of these results are doubtful; see the notes after them.", "structure": {"cell": {"a": 12.347, "b": 10.736, "c": 6.716, "beta": 103.91}, "sites": [["Mg", "4e", 0, 0.097, 0.25], ["Al", "8f", 0.1971, 0.4074, 0.248], ["Te", "4e", 0, 0.7339, 0.25], ["S", "8f", 0.1082, 0.0951, 0.6358], ["S", "8f", 0.1354, 0.2234, 0.112], ["S", "8f", 0.1393, 0.4331, 0.5367]], "relaxed_in": "r²SCAN", "starting_structure": "a calculated one from the Alexandria database"}, "values": {"refractive_index_at_long_wavelengths": 2.66, "electronic_permittivity": 7.07, "refractive_index_at_589_nm": 2.96, "refractive_index_at_589_nm_by_polarisation": {"along b": 2.83, "perpendicular to the bc plane": 2.99, "along c": 3.06}, "birefringence_at_long_wavelengths": 0.172, "birefringence_at_589_nm": 0.229, "abbe_number": null, "onset_of_direct_absorption_at_1_per_μm_eV": 2.48, "onset_above_band_gap_eV": 0.13, "onset_of_direct_absorption_at_10_per_μm_eV": 2.78, "direct_absorption_at_589_nm_per_μm": 0, "efficiency_of_an_ideal_solar_cell_0.5_μm_thick_by_direct_absorption_percent": 12.1}, "ground_state": {"method": "r²SCAN", "program": "dft", "energy_above_hull_meV_per_atom": 74, "magnetic_order": "none"}, "notes_on_the_results": {"notes": ["Every transition is moved up by 0.56 eV, which makes the least direct gap 2.46 eV, as in HSE06. The band gap in HSE06 is 2.35 eV, and without phonons nothing is absorbed between the two.", "The transition across r²SCAN's least direct gap, at a point near k = (0.7, 0, −0.52), is weak: its Kane energy 2|p|²/m is 0.09 eV, as a mean over polarisations. The first transition at that point whose mean Kane energy is 1 eV or more lies 1.15 eV higher.", "The polarisations' onsets lie close together: their spread, from where one reaches 1 per μm to where all do, is 0.02 eV.", "Up to 9 eV, the mean ε₂, smoothed by 0.1 eV, has peaks of 14 at 3.8 eV and 7.9 at 7.6 eV.", "The mean index rises by 0.4363 from 656 to 486 nm, for an Abbe number of 4.5, which doesn't count, since the crystal absorbs at or near those wavelengths.", "Sunlight (AM1.5G) offers 8.2 mA/cm² above the band gap of 2.35 eV, of which a film 500 nm thick on a mirror, with no reflection at its front, absorbs 6.4 by direct transitions. With only the radiative loss of a perfect absorber with that gap, a film's efficiency would be 12.1%.", "Spin–orbit coupling, which is left out, narrows the least direct gap by 0.06 eV, and may move the onsets by as much."]}, "run_times": {"this_property": ["HSE06 single point with band energies (20 atoms, 30 k-points, bands at 11 k-points): 37 s on 16 vCPUs (AMD EPYC).", "r²SCAN single point with independent-particle optics (20 atoms, 48 k-points, 12-point k-mesh for the optics, 150 bands, k·p interpolation between the k-points): 60 s on 4 vCPUs (AMD EPYC).", "r²SCAN single point with independent-particle optics (20 atoms, 48 k-points, 1 k-point for the optics, 33 empty bands): 25 s on 4 vCPUs (AMD EPYC).", "Together these used 16 vCPU-minutes."]}}